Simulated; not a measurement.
{"formula": "Pd3Au2Bi2", "space_group": "C2/m", "property": "orbital make-up of the electronic states", "method": {"name": "r²SCAN, with Löwdin's projections of the states", "program": "our DFT code", "known_error": "In our tests on 61 crystals, our DFT code and VASP agreed within 0.05 eV on a centre and 1 point on a share nine times in ten, but another choice of orbitals often changes a share by 10 to 60% of itself, and typically moves a centre by 0.1 eV, or by 0.3 for an early metal's d and 0.7 for a metal's p."}, "notes": ["Our DFT code projects the states on free atoms' orbitals, made orthogonal by Löwdin's method, and our own script averages over energy, so counts and shares are approximate.", "A shell's centre is the mean energy of the middle 80% of its filled states, over all its element's atoms, and its marks are the means around their 10% and 90% points. Its count includes its share of the bonds, so a formally empty shell has one too.", "Energies are from the Fermi level, and states are counted down to −12 eV, or −17 for Bi 6s and Bi 6p. A shell may have gaps between its marks, so its centre is a mean and needn't be a level. Weight in a distant band can pull a mark far out, and the centre too.", "Densities of states are of both spins, and are converged to about 5%, except beside narrow peaks and in dips. Those at the Fermi level are averaged over about 0.1 eV, so beside a steep edge they take in its tail.", "The rest of the states lies in shells that aren't named, such as most elements' outer s, or in no orbital, as between the atoms. Most metals' empty p shells aren't projected on, so their neighbours' counts and shares take in part of that weight.", "These states are calculated without spin–orbit coupling, which would split Au 5d and Bi 6p."], "values": {"filled_shells": {"Pd 4d": {"electrons_per_atom": 9.4, "centre_eV": -2.8, "lower_mark_eV": -4.8, "upper_mark_eV": -1.4}, "Au 5d": {"electrons_per_atom": 9.7, "centre_eV": -4.24, "lower_mark_eV": -5.5, "upper_mark_eV": -2.4}, "Bi 6s": {"electrons_per_atom": 1.8, "centre_eV": -11.02, "lower_mark_eV": -12.3, "upper_mark_eV": -2.7}, "Bi 6p": {"electrons_per_atom": 3.1, "centre_eV": -3.91, "lower_mark_eV": -6.3, "upper_mark_eV": -0.7}}, "states_at_the_fermi_level_per_eV_per_atom": 0.31, "mean_states_per_eV_per_atom_in_ranges_from_the_fermi_level": {"−1.5 to 0 eV": 0.59, "−0.3 to 0 eV": 0.32, "0 to 0.3 eV": 0.32, "0 to 1.5 eV": 0.35}, "shares_at_the_fermi_level_percent": {"Bi 6p": 35, "Pd 4d": 28, "Au 5d": 7, "Bi 6s": 4, "the rest": 26}, "states_at_the_fermi_level_per_eV_per_atom_of_its_element": {"Pd 4d": 0.21, "Au 5d": 0.075, "Bi 6s": 0.042, "Bi 6p": 0.39}}, "structure": {"cell": {"a": 8.997, "b": 4.428, "c": 6.985, "beta": 104.05}, "sites": [["Pd", "2a", 0, 0, 0], ["Pd", "4i", 0.2796, 0, 0.83], ["Au", "4i", 0.1445, 0, 0.4184], ["Bi", "4i", 0.4168, 0, 0.2294]], "relaxed_in": "r²SCAN", "starting_structure": "a calculated one from the Alexandria database"}, "ground_state": {"method": "r²SCAN", "program": "our DFT code", "energy_above_hull_meV_per_atom": 75, "magnetic_order": "none"}, "notes_on_the_results": {"notes": ["Within 1.5 eV of the Fermi level the density of states, per eV and atom and averaged over about 0.1 eV, is highest (1.01) at −1.20 eV. Within 1.5 eV of the Fermi level it is lowest (0.29) at +1.45 eV.", "The remaining notes are on the crystal's structure and ground state.", "The crystal's relaxation began in space group P-1 with 7 atoms in the primitive cell, and ended within 0.03 Å of the higher symmetry of space group C2/m."]}, "run_times": {"this_property": ["Our DFT code, r²SCAN single point with density of states (7 atoms, 432 k-points, 2,550-point k-mesh for the density of states): 53 s on 16 vCPUs (AMD EPYC)."]}}